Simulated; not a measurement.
{"formula": "CaAu10In", "space_group": "Pmmm", "property": "plasma frequency and Fermi velocity", "method": {"name": "r²SCAN", "program": "The DFT code and BoltzTraP2 26.3.1", "known_error": "In our tests on 28 metals, its plasma frequencies missed the measured ones by 13% in the median and were mostly too high, most of all in the magnets Fe and FeSn, at 1.7 and 2.6 times the measured."}, "notes": ["BoltzTraP2 interpolated the bands from 13923 irreducible k-points. The sums over the Fermi surface are at 300 K, without spin–orbit coupling. The plasma frequency is Drude's, unscreened. All electrons are taken to have one mean free path λ, which isn't calculated. Correlations that make electrons heavier are left out."], "structure": {"cell": {"a": 4.658, "b": 5.61, "c": 9.476}, "sites": [["Ca", "1a", 0, 0, 0], ["Au", "1d", 0.5, 0, 0.5], ["Au", "1f", 0.5, 0.5, 0], ["Au", "2q", 0, 0, 0.3362], ["Au", "2r", 0, 0.5, 0.1805], ["Au", "4v", 0.5, 0.243, 0.2422], ["In", "1g", 0, 0.5, 0.5]], "relaxed_in": "r²SCAN", "starting_structure": "a calculated one from the Alexandria database"}, "values": {"plasma_frequency_eV": 4.72, "rms_fermi_velocity_1e5_m_per_s": 7.3, "resistivity_times_mean_free_path_1e-16_ohm_m2": 17.8, "lowest_plasma_frequency_eV": 3.86, "highest_plasma_frequency_eV": 5.82, "resistivity_times_mean_free_path_along_best_axis_1e-16_ohm_m2": 13.6, "resistivity_times_mean_free_path_along_worst_axis_1e-16_ohm_m2": 23.3}, "ground_state": {"method": "r²SCAN", "program": "dft", "energy_above_hull_meV_per_atom": 54, "magnetic_order": "none"}, "notes_on_the_results": {"notes": ["The plasma frequency is 5.82 eV along a, 4.26 along b and 3.86 along c, with a root mean square of 4.72. On their own k-mesh, these sums have 0.33 states per eV and atom at the Fermi level.", "The resistivity times λ is 13.6 × 10⁻¹⁶ Ω m² along a, 19.0 along b and 23.3 along c, with a harmonic mean of 17.8."]}, "run_times": {"this_property": ["r²SCAN single point with band energies, 42 runs (12 atoms, 180 k-points): from 31 s (bands at 69 k-points) to 1.9 min (bands at 320 k-points) on 16 vCPUs (Intel Xeon), summing to 38 min.", "BoltzTraP2, band interpolation and Boltzmann transport, 5 runs (12 atoms, 7 bands): from 7 s (69 irreducible k-points) to 45 s (2,520 irreducible k-points) on 4 vCPUs (AMD EPYC), summing to 78 s.", "BoltzTraP2, band interpolation and Boltzmann transport, 2 runs (12 atoms, 7 bands): 2.3 min (6,800 irreducible k-points) and 12 min (13,923 irreducible k-points) on 32 vCPUs.", "Together these used 18 vCPU-hours."]}}